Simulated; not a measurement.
{"formula": "CaMnRuAs2", "space_group": "I-4m2", "property": "plasma frequency and Fermi velocity", "method": {"name": "r²SCAN", "program": "The DFT code and BoltzTraP2 26.3.1", "known_error": "In our tests on 28 metals, its plasma frequencies missed the measured ones by 13% in the median and were mostly too high, most of all in the magnets Fe and FeSn, at 1.7 and 2.6 times the measured."}, "notes": ["BoltzTraP2 interpolated the bands from 826 irreducible k-points. The sums over the Fermi surface are at 300 K, without spin–orbit coupling, averaged over magnetic domains. The plasma frequency is Drude's, unscreened. All electrons are taken to have one mean free path λ, which isn't calculated. Correlations that make electrons heavier are left out.", "These are the figures of the magnetic order that is given, and can change much with that order.", "The remaining notes are on the crystal's structure and ground state.", "r²SCAN can give a metal moments that are too large, or that the real one lacks, and can choose the wrong order."], "caution": "The crystal's structure or ground state is in some doubt; see the notes after the results.", "values": {"plasma_frequency_eV": 2.83, "rms_fermi_velocity_1e5_m_per_s": 3.5, "resistivity_times_mean_free_path_1e-16_ohm_m2": 22.7, "lowest_plasma_frequency_eV": 2.36, "highest_plasma_frequency_eV": 3.03, "resistivity_times_mean_free_path_along_best_axis_1e-16_ohm_m2": 20.0, "resistivity_times_mean_free_path_along_worst_axis_1e-16_ohm_m2": 31.4}, "structure": {"cell": {"a": 3.974, "c": 11.78}, "sites": [["Ca", "2a", 0, 0, 0], ["Mn", "2c", 0, 0.5, 0.25], ["Ru", "2d", 0, 0.5, 0.75], ["As", "4e", 0, 0, 0.3734]], "relaxed_in": "r²SCAN", "starting_structure": "a calculated one from the Alexandria database"}, "ground_state": {"method": "r²SCAN", "program": "dft", "energy_above_hull_meV_per_atom": 128, "magnetic_order": "antiferromagnetic"}, "notes_on_the_results": {"notes": ["The plasma frequency is 3.03 eV in the ab plane and 2.36 along c, with a root mean square of 2.83. On their own k-mesh, these sums have 0.46 states per eV and atom at the Fermi level.", "The resistivity times λ is 20.0 × 10⁻¹⁶ Ω m² in the ab plane and 31.4 along c, with a harmonic mean of 22.7.", "The remaining notes are on the crystal's structure and ground state.", "In its magnetic order, a distortion strains the crystal by up to 0.3% and shifts atoms by up to 0.02 Å, which is averaged out in the structure that is given."]}, "run_times": {"this_property": ["r²SCAN single point with band energies, 5 runs (10 atoms, 525 k-points, spin-polarised): from 50 s (bands at 121 k-points) to 95 s (bands at 320 k-points) on 16 vCPUs (AMD EPYC), summing to 6.2 min.", "BoltzTraP2, band interpolation and Boltzmann transport, 3 runs (10 atoms, 12 bands): from 4 s (121 irreducible k-points) to 6 s (826 irreducible k-points) on 4 vCPUs (AMD EPYC), summing to 15 s.", "Together these used 1.7 vCPU-hours."]}}